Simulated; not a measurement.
{"material": "amorphous Si₆₆Al₃₄ oxynitride with 40% N", "family": "silicate glasses and oxynitrides", "design": {"base": "Si", "second": "Al", "second_percent": 34, "third": null, "third_percent": 0, "fourth": null, "fourth_percent": 0, "nitrogen": 40}, "nominal_atomic_percent": {"Al": 13.47, "N": 24.16, "O": 36.24, "Si": 26.14}, "method": "One cell of this glass, which learned potentials quenched from the melt and DFT then relaxed. One cell's values scatter about the glass's. Springs kept the hot anions from pairing. So fast a quench leaves more disorder than a real glass has, and the composition may really crystallise or unmix. VASP then calculated the cells in r²SCAN+rVV10 at one k-point, without spin. A cell counts as relaxed if no force is over 0.15 eV/Å. A learned potential proposes how the ions follow a strain or a field, and directions in which it slides are pinned. That can leave one cell's modulus a fifth too high. The moduli are Voigt's averages, an upper bound. Neighbours are counted within 1.32 times the cation's usual distance to its three nearest anions, and their means are over the cations. The mean bond length averages each kind of bond's median. The formation energy is from the elements' crystals and molecules, whose runs had their own cutoff and k-meshes, with no correction. The electrons' responses are plain r²SCAN's. The spectrum is of independent electrons on a finer mesh, with the empty bands raised by HSE06's shift. Tauc's line is fitted where α is 30,000 to 200,000 per cm, and no gap is given where it ends well below the cells' lowest transitions. The index is at 633 nm, from ε∞ in a finite field, with that spectrum's dispersion.", "check_against_measurements": {"summary": "Against measurements on dense films and bulk glasses of oxides and oxynitrides, this method's mean error, and its root-mean-square error in a change, were: density 1% low and 5% (45 cases); Young's modulus 18% low and 21% (29 cases); index 1% high and 3% (34 cases); dielectric constant κ 3% low and 37% (76 cases); Tauc gap 13% low and 23% (31 cases, and 1 with no value). Over amorphous materials of all sorts, they were 1% high and 2% for 50 bond lengths, and 1% high and 13% for 53 coordination numbers. No formation energy or thermal conductivity was compared.", "properties": {"density": {"bar": "met", "least_change_taken_as_resolved": "12%"}, "Young's modulus": {"bar": "missed, with an error in a change of 21% (23% among films), against a bar of 11% and 64% for predicting no change", "least_change_taken_as_resolved": "26%"}, "refractive index": {"bar": "missed, with an error in a change of 4.1% among films, against a bar of 3.5% and 19% for predicting no change", "least_change_taken_as_resolved": "7%"}, "dielectric constant κ": {"bar": "missed, with an error in a change of 37% (45% among films), against a bar of 15% and 90% for predicting no change", "least_change_taken_as_resolved": "57%"}, "Tauc gap": {"bar": "missed, with an error in a change of 23%, against a bar of 9% and 39% for predicting no change", "least_change_taken_as_resolved": "26%"}, "mean bond length": {"bar": "missed, with an error in a change of 2.7% among films, against a bar of 2% and 22% for predicting no change", "least_change_taken_as_resolved": "4%"}, "mean coordination number": {"bar": "missed, with an error in a change of 13% (15% among films), against a bar of 10% and 69% for predicting no change", "least_change_taken_as_resolved": "17%"}}}, "atoms_in_the_cell": {"Al": 14, "N": 24, "O": 37, "Si": 26}, "density_g_per_cm3": 2.745, "youngs_modulus_gpa": 143.341, "mean_coordination": 4.075, "mean_bond_length_angstrom": 1.738, "formation_energy_ev_per_atom": -2.195, "static_dielectric_constant": 6.482, "refractive_index": 1.738, "tauc_gap_ev": 5.207, "bulk_modulus_gpa": 89.739, "shear_modulus_gpa": 58.09, "electronic_dielectric_constant": 2.96, "hse06_gap_between_levels_at_gamma_ev": 4.113, "failures": [], "structure_from_the_learned_potential": {"cubic_cell_side_angstrom": 10.745, "positions_angstrom": {"Al": [[3.05, 3.025, 3.984], [0.528, 2.134, 2.858], [7.318, 1.542, 0.531], [1.1, 8.254, 4.29], [0.975, 10.034, 7.035], [4.717, 5.299, 2.268], [2.024, 6.766, 10.694], [9.911, 3.428, 0.583], [4.118, 0.857, 1.23], [2.363, 10.543, 3.405], [8.708, 8.846, 7.185], [10.213, 9.857, 2.407], [0.925, 4.717, 9.191], [7.019, 5.781, 4.214]], "N": [[10.035, 4.045, 9.578], [6.324, 0.064, 4.396], [3.027, 10.661, 10.698], [10.543, 8.736, 7.61], [6.803, 0.722, 9.723], [6.62, 3.168, 0.638], [1.727, 9.626, 5.354], [8.87, 1.786, 8.296], [8.853, 4.218, 1.913], [2.894, 4.463, 2.565], [5.531, 6.478, 8.272], [8.64, 1.217, 5.41], [10.108, 2.995, 3.974], [3.834, 2.704, 0.738], [4.136, 8.017, 5.739], [4.024, 0.266, 2.929], [6.22, 4.618, 3.039], [7.423, 10.279, 7.232], [0.845, 2.938, 1.263], [6.087, 0.134, 1.251], [10.235, 8.432, 3.556], [7.664, 1.786, 2.695], [2.717, 9.736, 7.824], [4.967, 5.33, 0.348]], "O": [[3.48, 5.66, 6.692], [4.989, 9.524, 9.505], [0.239, 0.872, 6.902], [6.19, 6.002, 5.995], [4.607, 2.381, 4.402], [2.089, 4.805, 10.585], [3.504, 7.248, 9.925], [8.597, 5.143, 4.548], [4.096, 0.091, 5.715], [8.417, 9.19, 5.358], [1.782, 6.75, 1.652], [2.714, 8.722, 3.324], [1.181, 10.261, 1.827], [9.818, 3.435, 6.802], [7.768, 4.65, 7.997], [1.956, 1.608, 3.665], [8.054, 7.258, 7.416], [7.183, 8.761, 10.588], [10.125, 0.727, 3.084], [2.222, 3.927, 5.194], [1.706, 4.117, 7.823], [5.104, 3.53, 9.144], [3.969, 3.117, 6.895], [0.946, 6.532, 9.209], [1.115, 8.698, 10.262], [4.601, 6.752, 3.265], [9.595, 9.525, 0.878], [7.464, 7.383, 3.698], [2.122, 6.658, 4.275], [8.129, 9.789, 2.884], [9.045, 10.142, 9.335], [0.201, 5.394, 3.229], [6.299, 1.988, 7.358], [4.13, 1.129, 8.603], [9.124, 1.711, 0.215], [0.488, 0.528, 9.988], [9.458, 7.625, 9.822]], "Si": [[7.263, 0.932, 8.152], [5.132, 3.608, 0.022], [7.255, 3.637, 2.134], [7.533, 10.648, 5.595], [7.07, 6.035, 7.525], [9.005, 1.752, 3.823], [6.2, 10.068, 10.432], [1.715, 5.728, 2.901], [3.275, 9.528, 6.216], [2.38, 3.616, 1.023], [8.578, 8.479, 3.856], [9.721, 1.803, 6.648], [9.599, 4.513, 3.46], [0.132, 7.958, 9.057], [3.645, 10.412, 9.107], [4.745, 0.775, 4.364], [4.761, 6.32, 9.78], [1.433, 10.242, 0.163], [9.08, 3.665, 8.261], [4.855, 2.41, 7.999], [9.678, 0.868, 9.655], [4.722, 6.641, 6.673], [6.904, 0.175, 2.782], [8.774, 8.94, 10.435], [2.775, 4.175, 6.659], [3.582, 7.595, 4.122]]}}, "structure_relaxed_by_dft": {"cubic_cell_side_angstrom": 10.719, "positions_angstrom": {"Al": [[3.057, 3.027, 3.97], [0.521, 2.136, 2.876], [7.296, 1.53, 0.542], [1.106, 8.238, 4.277], [0.97, 10.028, 7.002], [4.715, 5.287, 2.269], [2.001, 6.783, 10.66], [9.894, 3.414, 0.59], [4.11, 0.848, 1.226], [2.356, 10.522, 3.412], [8.689, 8.82, 7.167], [10.169, 9.838, 2.403], [0.926, 4.703, 9.173], [6.989, 5.767, 4.209]], "N": [[10.009, 4.03, 9.565], [6.308, 0.048, 4.379], [3.025, 10.614, 10.683], [10.525, 8.716, 7.564], [6.801, 0.71, 9.707], [6.62, 3.17, 0.614], [1.738, 9.632, 5.321], [8.855, 1.771, 8.272], [8.842, 4.206, 1.924], [2.899, 4.458, 2.554], [5.526, 6.473, 8.257], [8.605, 1.209, 5.401], [10.067, 2.988, 3.996], [3.827, 2.696, 0.734], [4.136, 8.017, 5.731], [4.018, 0.268, 2.934], [6.209, 4.597, 3.038], [7.396, 10.241, 7.215], [0.845, 2.926, 1.277], [6.053, 0.12, 1.25], [10.211, 8.398, 3.54], [7.629, 1.777, 2.679], [2.702, 9.72, 7.804], [4.955, 5.323, 0.362]], "O": [[3.476, 5.651, 6.685], [4.985, 9.494, 9.459], [0.255, 0.897, 6.87], [6.17, 5.982, 5.974], [4.616, 2.392, 4.385], [2.079, 4.803, 10.567], [3.494, 7.243, 9.896], [8.583, 5.17, 4.55], [4.109, 0.115, 5.726], [8.391, 9.153, 5.343], [1.765, 6.747, 1.646], [2.723, 8.704, 3.306], [1.174, 10.235, 1.839], [9.784, 3.444, 6.785], [7.735, 4.621, 7.98], [1.956, 1.614, 3.67], [8.048, 7.225, 7.388], [7.161, 8.72, 10.576], [10.092, 0.734, 3.072], [2.217, 3.943, 5.162], [1.69, 4.096, 7.8], [5.072, 3.542, 9.113], [3.939, 3.095, 6.862], [0.95, 6.51, 9.161], [1.12, 8.656, 10.238], [4.605, 6.732, 3.27], [9.589, 9.488, 0.863], [7.413, 7.373, 3.676], [2.123, 6.651, 4.277], [8.124, 9.766, 2.868], [9.015, 10.097, 9.302], [0.216, 5.375, 3.241], [6.28, 1.985, 7.345], [4.121, 1.131, 8.602], [9.102, 1.7, 0.216], [0.489, 0.506, 9.956], [9.44, 7.584, 9.785]], "Si": [[7.244, 0.924, 8.132], [5.121, 3.607, 0.018], [7.238, 3.634, 2.12], [7.507, 10.608, 5.582], [7.052, 6.012, 7.501], [8.964, 1.749, 3.817], [6.184, 10.035, 10.403], [1.723, 5.721, 2.894], [3.272, 9.528, 6.203], [2.373, 3.606, 1.019], [8.556, 8.444, 3.842], [9.701, 1.811, 6.609], [9.58, 4.512, 3.471], [0.137, 7.933, 9.006], [3.629, 10.382, 9.087], [4.741, 0.782, 4.361], [4.76, 6.322, 9.772], [1.43, 10.203, 0.176], [9.055, 3.652, 8.251], [4.832, 2.41, 7.974], [9.653, 0.851, 9.631], [4.71, 6.644, 6.667], [6.881, 0.163, 2.77], [8.752, 8.895, 10.405], [2.758, 4.171, 6.637], [3.588, 7.588, 4.117]]}}, "run_times": ["melt and quench on the learned potential PET-MAD-S 1.6 (with VASP's single points, to correct its pressure), 6 runs (96 to 101 atoms): 6,258 to 6,812 s each on 4 vCPUs (AMD EPYC).", "r²SCAN+rVV10 relaxation in VASP, 6 runs (96 to 101 atoms): 165 to 304 s each on 16 vCPUs (AMD EPYC, Intel Xeon).", "r²SCAN response to a field in VASP, 4 runs (96 to 101 atoms): 549 to 2,067 s each on 16 vCPUs (Intel Xeon).", "r²SCAN+rVV10 force constants in VASP, 4 runs (96 to 101 atoms): 495 to 733 s each on 16 vCPUs (AMD EPYC, Intel Xeon).", "r²SCAN+rVV10 elastic constants in VASP, 6 runs (96 to 101 atoms): 492 to 875 s each on 16 vCPUs (AMD EPYC, Intel Xeon).", "HSE06 levels in VASP, 4 runs (96 to 101 atoms): 76 to 112 s each on 16 vCPUs (AMD EPYC, Intel Xeon).", "r²SCAN optical spectrum in VASP, 4 runs (96 to 101 atoms): 282 to 618 s each on 16 vCPUs (AMD EPYC, Intel Xeon)."]}